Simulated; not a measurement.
{"step": "SiH2F* → SiH2* + F*", "face": "tetragonal MoSi₂(110)", "about": "Part of a network of reactions for the thermal atomic layer deposition of MoSi2 on itself. The slab was cut from the crystal at rev-vdW-DF2's lattice (a = 3.215, c = 7.867 Å), and is 6.8 Å thick, with its lowest 50% of atoms held and Mo and Si outermost. In rev-vdW-DF2 its surface energy is 8% above that of the lowest face that was tried, (112), at chemical potentials midway between those of the film's equilibria with its two neighbouring solids. In rev-vdW-DF2's tests of this slab with Cl, CO and an adatom, a finer k-mesh than the energies' moved an energy of adsorption by up to 0.005 eV (0.2%), a wider cell (where the site was the same) by 0.007 eV (0.3%), and more held layers by 0.04 eV (2.1%), where the percentages are of those energies' mean size. The film is taken to be this form of the crystal, though it may grow in another, or be amorphous.", "method": "Plane-wave PAW DFT in our DFT code. rev-vdW-DF2 made the structures and vibrations, from starts that learned potentials proposed, and r²SCAN+rVV10, optB88-vdW and RPBE are single points on those structures. optB88-vdW is close kin to rev-vdW-DF2, so their agreement shows little, and RPBE has no dispersion, so it binds large fragments too weakly. A star marks what is adsorbed. Each fragment is alone in its cell on a clean face, where a film that grows is crowded and rough. Energies are electronic, with no zero-point energy unless they say so. The slab is Mo28Si56, with its lowest 42 atoms held, in a cell of 1.25 nm² by 22.5 Å, with a dipole correction. Its k-mesh is 2×2 shifted for structures and 3×3 for energies, which are extrapolated from a Gaussian smearing of 0.2 eV. Each energy had a search for lower electronic states. rev-vdW-DF2's also tested for a magnet, and the other methods have spin only where it found one. Wavenumbers are with the slab held still, so by the reduced mass the stretch of a bond to one of its atoms is too low, by up to about half where that atom is much the lighter. Reactants and products are each at their lowest found, and apart, from runs that aren't among those timed here. Atoms count as bonded within 1.22 times the sum of their covalent radii plus 0.1 Å, and hollows of different stacking aren't told apart.", "search": "The learned potential PET-MAD began 18 scans and 40 guesses with the bonds half made, and refined the lowest, which it also tried at 24 other places. Another learned potential climbed from 32 copies of the lowest tops. DFT tried 4 of the lowest paths, and a lower one may exist. Moves between sites and conformers are taken to be faster than the step. One calculator jumped between all these structures, which is the likely cause of any warning on its trajectory's energy.", "known_errors": ["Against 15 barriers of small molecules on Ru, Rh, Ir and NiAl, derived from measurements (three are those of functionals that match molecular beams, one of them RPBE), the mean absolute error was 0.41 eV (46% of the mean size) in rev-vdW-DF2, 0.50 (55%) in r²SCAN+rVV10, 0.35 (39%) in optB88-vdW and 0.16 (18%) in RPBE. On average rev-vdW-DF2 put the 7 from the gas 0.56 eV (77%) too low, the 5 splittings on the surface 0.29 eV (31%) too low and the 3 recombinations 0.28 eV (22%) too high. In rev-vdW-DF2, 29 differences between them of over 0.2 eV (0.87 on average) were 58% off, and 86% had the right sign. So rev-vdW-DF2 missed our pass mark (0.2 eV and 25%, with differences under 50% off and 85% right in sign). RPBE met it. Trends between faces are barely tested. No measured case had a halogen, a precursor or a large ligand, or was on Mo or a silicide.", "A random 162 steps were searched again on PET-MAD alone, about three times as hard and from another seed. In rev-vdW-DF2 its top was over 0.1 eV lower (about 14% of a typical barrier) in 24, and that much higher in 11. Only 10 of the lower ones were converged saddles that lead to the products, and those were at most 0.5 eV lower.", "As a test of the program alone, VASP made r²SCAN+rVV10 single points on the same structures for 1099 steps of smaller fragments without spin. Its barriers differed from our DFT code's by a mean 0.004 eV (0.6% of their mean size), and by at most 0.03."], "outcome": "The top is a saddle that was converged on DFT's forces, with a negative curvature along its mode. DFT relaxations from its two sides gave the structures before and after it. Those could stop at 0.05 eV/Å, so either may be a shelf and no true minimum.", "top_above_the_reactants_eV": {"rev-vdW-DF2": 0.89, "r²SCAN+rVV10": 1.02, "optB88-vdW": 0.8, "RPBE": 0.89, "range": "0.22 eV, 24% of their mean size (0.22 eV without RPBE)"}, "reaction_energy_eV": {"rev-vdW-DF2": 0.13, "r²SCAN+rVV10": 0.08, "optB88-vdW": 0.15, "RPBE": 0.2, "range": "0.12 eV, 86% of their mean size (0.07 eV without RPBE)", "signs": "agree"}, "rates": {"about": "By transition-state theory, at kT/h over the highest in free energy of the top and the two sides, with no tunnelling, diffusion or count of equivalent paths. Where two fragments meet, a constant is per site, and is to be multiplied by both coverages. The adsorbate's atoms vibrate harmonically on a rigid slab, with imaginary modes and those under 50 cm⁻¹ raised to that, which understates the entropy of what is loosely bound.", "°C": [200, 300, 400], "forward": {"rev-vdW-DF2_zero_point_change_to_the_top_eV": -0.05, "rev-vdW-DF2_prefactor_over_the_top_at_300_°C_per_s": "1.3e+13", "log10_rate_constant_per_s": {"rev-vdW-DF2": [4.0, 5.7, 6.8], "r²SCAN+rVV10": [2.7, 4.6, 5.9], "optB88-vdW": [5.1, 6.5, 7.6], "RPBE": [4.1, 5.7, 6.9], "range": [2.4, 1.9, 1.7], "range_without_RPBE": [2.4, 1.9, 1.7]}}, "backward": {"rev-vdW-DF2_zero_point_change_to_the_top_eV": 0.01, "rev-vdW-DF2_prefactor_over_the_top_at_300_°C_per_s": "2.0e+13", "log10_rate_constant_per_s": {"rev-vdW-DF2": [5.0, 6.5, 7.5], "r²SCAN+rVV10": [3.2, 5.0, 6.3], "optB88-vdW": [6.2, 7.5, 8.4], "RPBE": [5.8, 7.1, 8.1], "range": [3.0, 2.5, 2.1], "range_without_RPBE": [3.0, 2.5, 2.1]}}}, "in_rev-vdW-DF2": {"apart": {"SiH2F*": "Si to 1 Mo and 2 Si; H to 1 Mo", "F*": "F to 1 Mo", "SiH2*": "Si to 1 Mo and 2 Si; H to 1 Mo"}, "along_the_path": {"before": {"eV_against_the_top_on_the_structures_mesh": -0.56, "parting_F1–Si2_Å": 1.66, "bonded": "Si to 1 Mo"}, "top": {"eV_against_the_top_on_the_structures_mesh": 0.0, "parting_F1–Si2_Å": 2.94, "bonded": "F to 1 Si; Si to 1 Mo"}, "after": {"eV_against_the_top_on_the_structures_mesh": -0.23, "parting_F1–Si2_Å": 4.01, "bonded": "F to 1 Si; Si to 1 Mo and 2 Si"}}, "at_the_top": {"bonds_to_the_slab_Å": {"F1–Si(s)": [1.68], "Si2–Mo(s)": [2.38]}, "own_bonds_Å": {"Si2–H3": 1.51, "Si2–H4": 1.51}, "bader_charge_e": -0.81, "bader_charges_e": {"F1": -0.89, "Si2": 1.38, "H3": -0.65, "H4": -0.65}, "work_function_eV": {"clean": 4.45, "with_it": 4.65}, "d_band_centre_of_the_bonded_atoms_when_clean_eV": -0.11, "largest_move_of_a_slab_atom_Å": 0.45, "wavenumbers_cm-1": "82i 62 117 154 186 331 477 517 595 970 2055 2073", "structure_Å": "F1 0.00 0.00 2.11; Si2 1.89 2.25 2.27; H3 2.92 1.86 3.30; H4 0.81 2.87 3.11; Si(s) 0.26 0.01 0.45; Mo(s) 1.95 2.01 -0.10"}}, "run_times": ["a search for a fragment's poses with the learned potential PET-MAD (88 atoms): 266 s on 16 vCPUs (AMD EPYC).", "a search for a step's saddles with the learned potential PET-MAD (88 atoms): 410 s on 16 vCPUs (Intel Xeon).", "rev-vdW-DF2 search for a saddle and its ends in our DFT code, with the learned potential PET-MAD choosing the steps, 2 runs (88 atoms): 494 to 1,251 s each on 16 vCPUs (Intel Xeon).", "rev-vdW-DF2 relaxation of a slab in our DFT code (84 atoms): 23 s on 16 vCPUs (AMD EPYC).", "rev-vdW-DF2 single point on a slab in our DFT code, with a search for lower electronic states, 3 runs (84 to 88 atoms): 35 to 1,048 s each on 16 vCPUs (AMD EPYC, Intel Xeon).", "r²SCAN+rVV10 single point on a slab in our DFT code, with a search for lower electronic states, 2 runs (84 to 88 atoms): 200 to 251 s each on 16 vCPUs (AMD EPYC, Intel Xeon).", "optB88-vdW single point on a slab in our DFT code, with a search for lower electronic states, 2 runs (84 to 88 atoms): 50 to 63 s each on 16 vCPUs (AMD EPYC, Intel Xeon).", "RPBE single point on a slab in our DFT code, with a search for lower electronic states, 2 runs (84 to 88 atoms): 70 to 101 s each on 16 vCPUs (Intel Xeon).", "searches for saddles and their ends with a learned potential, and not DFT (88 atoms): 23 s on one shared H100.", "rev-vdW-DF2 force constants of an adsorbate by finite differences in our DFT code (88 atoms): 452 s on 16 vCPUs (Intel Xeon)."]}